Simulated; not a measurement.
{"formula": "TiSe2", "space_group": "R-3m", "property": "electric field gradients and quadrupole couplings", "method": {"name": "r²SCAN+rVV10", "program": "dft", "known_error": "In our tests on 74 crystals, 83 quadrupole couplings of various elements lay typically 10% from the measured ones, and within 25% four times in five, though small ones can be far off."}, "notes": ["The gradients are for atoms at rest. Vzz is the tensor's principal value of largest size. A coupling is the size of eQVzz/h, for the isotope's tabulated quadrupole moment Q (Stone, IAEA, INDC(NDS)-0833, 2021)."], "caution": "Some of these results are doubtful; see the notes after them.", "structure": {"cell": {"a": 3.541, "c": 20.071}, "sites": [["Ti", "3a", 0, 0, 0], ["Se", "6c", 0, 0, 0.4091]], "relaxed_in": "r²SCAN+rVV10", "starting_structure": "a calculated one from the Alexandria database"}, "values": {"sites": {"Ti": {"Vzz_1e21_V_per_m2": -2.2, "asymmetry": 0.0, "Vzz_axis": "along c", "isotope": "49Ti", "quadrupole_coupling_size_MHz": 13.1, "highest_NQR_line_MHz": 2.81}, "Se": {"Vzz_1e21_V_per_m2": -4.12, "asymmetry": 0.0}}}, "ground_state": {"method": "r²SCAN+rVV10", "program": "dft", "energy_above_hull_meV_per_atom": 30, "magnetic_order": "none"}, "notes_on_the_results": {"notes": ["At Se, a coarser mesh of k-points may change the gradient by up to a quarter, or by 0.04 × 10²¹ V/m² where it is small.", "The remaining notes are on the crystal's structure and ground state.", "The crystal lies 30 meV per atom above another structure of this formula, in space group P-3m1."]}, "run_times": {"this_property": ["r²SCAN+rVV10 single point with electric field gradients, 2 runs (3 atoms): 7 s (5,776 k-points) and 18 s (16,384 k-points) on 16 vCPUs (AMD EPYC)."]}}